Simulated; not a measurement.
{"material": "amorphous B₄₆Ca₂₃Al₁₉Si₁₂ oxide", "family": "silicate glasses and oxynitrides", "design": {"base": "B", "second": "Ca", "second_percent": 23, "third": "Si", "third_percent": 12, "fourth": "Al", "fourth_percent": 19, "nitrogen": 0}, "nominal_atomic_percent": {"Al": 7.77, "B": 18.81, "Ca": 9.41, "O": 59.1, "Si": 4.91}, "method": "One cell of this glass, which learned potentials quenched from the melt and DFT then relaxed. One cell's values scatter about the glass's. Springs kept the hot anions from pairing. So fast a quench leaves more disorder than a real glass has, and the composition may really crystallise or unmix. VASP then calculated the cells in r²SCAN+rVV10 at one k-point, without spin. A cell counts as relaxed if no force is over 0.15 eV/Å. A learned potential proposes how the ions follow a strain or a field, and directions in which it slides are pinned. That can leave one cell's modulus a fifth too high. The moduli are Voigt's averages, an upper bound. Neighbours are counted within 1.32 times the cation's usual distance to its three nearest anions, and their means are over the cations. The mean bond length averages each kind of bond's median. The formation energy is from the elements' crystals and molecules, whose runs had their own cutoff and k-meshes, with no correction. The electrons' responses are plain r²SCAN's. The spectrum is of independent electrons on a finer mesh, with the empty bands raised by HSE06's shift. Tauc's line is fitted where α is 30,000 to 200,000 per cm, and no gap is given where it ends well below the cells' lowest transitions. The index is at 633 nm, from ε∞ in a finite field, with that spectrum's dispersion.", "check_against_measurements": {"summary": "Against measurements on dense films and bulk glasses of oxides and oxynitrides, this method's mean error, and its root-mean-square error in a change, were: density 1% low and 5% (45 cases); Young's modulus 18% low and 21% (29 cases); index 1% high and 3% (34 cases); dielectric constant κ 3% low and 37% (76 cases); Tauc gap 13% low and 23% (31 cases, and 1 with no value). Over amorphous materials of all sorts, they were 1% high and 2% for 50 bond lengths, and 1% high and 13% for 53 coordination numbers. No formation energy or thermal conductivity was compared.", "properties": {"density": {"bar": "met", "least_change_taken_as_resolved": "12%"}, "Young's modulus": {"bar": "missed, with an error in a change of 21% (23% among films), against a bar of 11% and 64% for predicting no change", "least_change_taken_as_resolved": "26%"}, "refractive index": {"bar": "missed, with an error in a change of 4.1% among films, against a bar of 3.5% and 19% for predicting no change", "least_change_taken_as_resolved": "7%"}, "dielectric constant κ": {"bar": "missed, with an error in a change of 37% (45% among films), against a bar of 15% and 90% for predicting no change", "least_change_taken_as_resolved": "57%"}, "Tauc gap": {"bar": "missed, with an error in a change of 23%, against a bar of 9% and 39% for predicting no change", "least_change_taken_as_resolved": "26%"}, "mean bond length": {"bar": "missed, with an error in a change of 2.7% among films, against a bar of 2% and 22% for predicting no change", "least_change_taken_as_resolved": "4%"}, "mean coordination number": {"bar": "missed, with an error in a change of 13% (15% among films), against a bar of 10% and 69% for predicting no change", "least_change_taken_as_resolved": "17%"}}}, "atoms_in_the_cell": {"Al": 7, "B": 19, "Ca": 10, "O": 59, "Si": 5}, "density_g_per_cm3": 2.627, "youngs_modulus_gpa": 59.453, "mean_coordination": 4.366, "mean_bond_length_angstrom": 1.893, "formation_energy_ev_per_atom": -2.958, "bulk_modulus_gpa": 44.418, "shear_modulus_gpa": 23.28, "failures": [], "structure_from_the_learned_potential": {"cubic_cell_side_angstrom": 10.616, "positions_angstrom": {"Al": [[6.246, 3.468, 4.373], [10.583, 3.691, 6.298], [8.104, 2.306, 2.289], [10.512, 3.833, 3.373], [6.693, 6.061, 0.172], [9.035, 9.466, 0.093], [2.048, 5.38, 10.036]], "B": [[2.065, 3.881, 1.743], [0.398, 2.26, 8.731], [6.053, 6.343, 4.225], [4.98, 8.354, 3.426], [3.889, 2.189, 5.806], [3.905, 6.547, 0.991], [2.147, 5.102, 7.203], [4.035, 3.474, 0.364], [7.022, 9.049, 2.173], [6.494, 3.272, 0.128], [7.918, 4.531, 6.484], [8.763, 1.552, 9.253], [7.486, 1.085, 4.756], [8.762, 10.372, 3.303], [3.907, 10.557, 0.553], [5.241, 9.586, 7.605], [7.522, 8.772, 7.124], [1.021, 8.994, 7.034], [10.007, 6.948, 9.575]], "Ca": [[5.024, 4.329, 8.129], [3.176, 4.803, 4.575], [3.367, 7.714, 6.265], [0.157, 1.422, 0.808], [0.405, 0.682, 5.443], [10.608, 6.947, 5.507], [1.563, 8.62, 9.702], [3.385, 1.173, 3.274], [9.585, 4.468, 0.136], [2.927, 0.812, 8.071]], "O": [[8.095, 5.888, 1.288], [0.497, 6.493, 10.192], [7.398, 4.021, 2.989], [8.695, 0.479, 4.65], [5.276, 7.48, 4.468], [8.277, 7.622, 7.081], [9.198, 5.973, 8.957], [2.134, 6.875, 4.508], [7.337, 6.524, 3.795], [9.89, 9.451, 3.366], [6.725, 1.051, 5.902], [7.841, 1.818, 8.259], [9.722, 3.128, 1.997], [6.956, 1.837, 3.722], [6.827, 7.008, 9.328], [1.617, 4.891, 8.413], [3.066, 6.783, 10.554], [6.671, 4.431, 10.025], [8.892, 0.401, 9.901], [9.253, 4.82, 6.476], [1.403, 8.32, 2.359], [9.596, 8.234, 9.574], [1.646, 3.89, 3.04], [4.544, 2.771, 4.663], [8.892, 0.7, 2.219], [1.334, 7.708, 7.49], [1.326, 0.423, 2.679], [7.664, 8.89, 0.992], [7.503, 9.649, 3.275], [9.691, 5.425, 3.454], [5.193, 6.21, 0.957], [1.112, 10.075, 7.853], [2.862, 1.312, 5.529], [3.679, 8.855, 3.538], [5.718, 8.55, 2.33], [1.404, 1.876, 9.487], [10.43, 2.871, 4.79], [3.347, 6.526, 2.297], [3.946, 9.394, 7.529], [4.207, 2.558, 7.065], [3.304, 3.27, 1.551], [8.128, 9.97, 7.296], [3.602, 4.264, 9.998], [0.321, 2.355, 7.37], [7.12, 5.288, 7.369], [7.55, 2.615, 0.63], [5.761, 0.15, 8.142], [5.221, 2.786, 0.329], [6.148, 8.651, 7.071], [9.757, 2.552, 9.445], [5.468, 5.152, 4.426], [4.516, 0.335, 1.565], [0.052, 9.733, 0.795], [3.216, 10.194, 10.176], [1.34, 4.793, 6.09], [1.312, 4.348, 0.726], [3.431, 5.519, 6.913], [7.298, 3.615, 5.759], [0.712, 9.092, 5.702]], "Si": [[7.834, 6.503, 8.204], [0.512, 9.676, 2.368], [2.576, 7.647, 3.189], [8.167, 5.465, 2.868], [7.124, 0.645, 7.408]]}}, "structure_relaxed_by_dft": {"cubic_cell_side_angstrom": 10.591, "positions_angstrom": {"Al": [[6.243, 3.453, 4.366], [10.562, 3.683, 6.22], [8.089, 2.294, 2.301], [10.539, 3.783, 3.3], [6.7, 5.969, 0.211], [9.042, 9.455, 0.036], [2.072, 5.452, 9.969]], "B": [[2.126, 3.87, 1.677], [0.337, 2.316, 8.7], [6.096, 6.337, 4.217], [5.005, 8.335, 3.384], [3.888, 2.178, 5.802], [3.932, 6.507, 1.018], [2.151, 5.076, 7.163], [4.001, 3.437, 0.177], [7.009, 9.038, 2.111], [6.44, 3.132, 0.072], [7.913, 4.502, 6.464], [8.692, 1.594, 9.257], [7.448, 1.055, 4.79], [8.728, 10.327, 3.325], [3.904, 0.077, 0.656], [5.104, 9.52, 7.77], [7.375, 8.735, 7.165], [1.023, 8.989, 6.979], [10.042, 7.005, 9.476]], "Ca": [[5.076, 4.274, 8.104], [3.204, 4.81, 4.53], [3.467, 7.666, 6.324], [0.146, 1.393, 0.802], [0.374, 0.665, 5.47], [0.01, 6.941, 5.455], [1.695, 8.665, 9.615], [3.301, 1.242, 3.279], [9.679, 4.561, 0.106], [2.906, 0.872, 8.094]], "O": [[8.126, 5.881, 1.295], [0.552, 6.574, 10.13], [7.43, 4.003, 2.996], [8.645, 0.414, 4.707], [5.325, 7.486, 4.445], [8.142, 7.6, 7.049], [9.235, 5.996, 8.889], [2.192, 6.881, 4.552], [7.396, 6.497, 3.816], [9.826, 9.364, 3.357], [6.651, 1.021, 5.924], [7.699, 1.82, 8.313], [9.7, 3.146, 1.913], [6.956, 1.827, 3.749], [6.823, 6.933, 9.351], [1.573, 4.934, 8.365], [3.12, 6.819, 10.548], [6.734, 4.341, 10.065], [8.923, 0.446, 9.886], [9.243, 4.822, 6.4], [1.393, 8.272, 2.394], [9.597, 8.275, 9.451], [1.714, 3.774, 2.983], [4.528, 2.781, 4.652], [8.93, 0.726, 2.293], [1.362, 7.713, 7.445], [1.297, 0.398, 2.7], [7.67, 8.909, 0.938], [7.449, 9.643, 3.234], [9.752, 5.391, 3.427], [5.195, 6.073, 0.994], [1.111, 10.099, 7.774], [2.864, 1.291, 5.539], [3.706, 8.846, 3.509], [5.722, 8.484, 2.259], [1.351, 1.954, 9.461], [10.416, 2.836, 4.723], [3.355, 6.498, 2.321], [3.814, 9.256, 7.834], [4.221, 2.539, 7.06], [3.339, 3.231, 1.41], [7.971, 9.929, 7.394], [3.574, 4.327, 9.874], [0.257, 2.372, 7.335], [7.136, 5.232, 7.389], [7.362, 2.404, 0.704], [5.609, 0.164, 8.183], [5.122, 2.669, 10.538], [5.989, 8.606, 7.15], [9.664, 2.623, 9.408], [5.494, 5.147, 4.406], [4.569, 0.402, 1.662], [0.058, 9.683, 0.795], [3.128, 10.38, 10.29], [1.37, 4.745, 6.029], [1.367, 4.455, 0.728], [3.451, 5.473, 6.898], [7.272, 3.576, 5.769], [0.668, 9.069, 5.655]], "Si": [[7.823, 6.474, 8.2], [0.488, 9.62, 2.379], [2.596, 7.639, 3.208], [8.214, 5.444, 2.868], [6.987, 0.647, 7.453]]}}, "run_times": ["melt and quench on the learned potential PET-MAD-S 1.6 (with VASP's single points, to correct its pressure), 6 runs (98 to 103 atoms): 3,271 to 8,444 s each on 4 vCPUs (AMD EPYC, Intel Xeon).", "r²SCAN+rVV10 relaxation in VASP, 6 runs (98 to 103 atoms): 330 to 1,110 s each on 16 vCPUs (AMD EPYC, Intel Xeon).", "r²SCAN response to a field in VASP, 4 runs (98 to 103 atoms): 782 to 1,691 s each on 16 vCPUs (AMD EPYC, Intel Xeon).", "r²SCAN+rVV10 force constants in VASP, 4 runs (98 to 103 atoms): 501 to 675 s each on 16 vCPUs (AMD EPYC, Intel Xeon).", "r²SCAN+rVV10 elastic constants in VASP, 6 runs (98 to 103 atoms): 415 to 1,073 s each on 16 vCPUs (AMD EPYC).", "HSE06 levels in VASP, 4 runs (98 to 103 atoms): 112 to 187 s each on 16 vCPUs (AMD EPYC, Intel Xeon).", "r²SCAN optical spectrum in VASP, 4 runs (98 to 103 atoms): 242 to 564 s each on 16 vCPUs (AMD EPYC)."]}